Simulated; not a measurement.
{"formula": "Cs2Rb2OI2", "space_group": "I4/mmm", "property": "orbital make-up of the electronic states", "method": {"name": "r²SCAN+rVV10, with Löwdin's projections of the states", "program": "our DFT code", "known_error": "In our tests on 61 crystals, our DFT code and VASP agreed within 0.05 eV on a centre and 1 point on a share nine times in ten, but another choice of orbitals often changes a share by 10 to 60% of itself, and typically moves a centre by 0.1 eV, or by 0.3 for an early metal's d and 0.7 for a metal's p."}, "notes": ["Our DFT code projects the states on free atoms' orbitals, made orthogonal by Löwdin's method, and our own script averages over energy, so counts and shares are approximate.", "A shell's centre is the mean energy of the middle 80% of its filled states, over all its element's atoms, and its marks are the means around their 10% and 90% points. Its count includes its share of the bonds, so a formally empty shell has one too.", "What a shell has below the lowest energy that is counted, as in the 2s bands of N, O and F, is left out, so its count can be short.", "Energies are from the valence-band top, and states are counted down to −12 eV, or −17 for Cs 5p and Rb 4p. A shell may have gaps between its marks, so its centre is a mean and needn't be a level. Weight in a distant band can pull a mark far out, and the centre too.", "The shares of the highest filled and the lowest empty state are means over any states that are degenerate with them. Those within 0.3 eV can differ, since a flatter band nearby can outweigh that state.", "The empty d shell of Cs isn't projected on, so the other atoms' shares take in part of that weight.", "These states are calculated without spin–orbit coupling, which would split Cs 5p, I 5p and Rb 4p.", "The remaining notes are on the crystal's structure and ground state.", "The gap in r²SCAN+rVV10 is typically 20 to 30% too narrow, by our tests."], "caution": "Some of these results are doubtful; see the notes after them.", "structure": {"cell": {"a": 5.605, "c": 18.607}, "sites": [["Cs", "4e", 0, 0, 0.1482], ["Rb", "4c", 0, 0.5, 0], ["O", "2a", 0, 0, 0], ["I", "4e", 0, 0, 0.3633]], "relaxed_in": "r²SCAN+rVV10", "starting_structure": "a calculated one from the Open Quantum Materials Database"}, "values": {"filled_shells": {"Cs 5p": {"electrons_per_atom": 6.0, "centre_eV": -9.28, "lower_mark_eV": -9.4, "upper_mark_eV": -8.9}, "Rb 4p": {"electrons_per_atom": 6.0, "centre_eV": -11.45, "lower_mark_eV": -11.7, "upper_mark_eV": -11.0}, "O 2p": {"electrons_per_atom": 5.5, "centre_eV": -0.39, "lower_mark_eV": -0.8, "upper_mark_eV": -0.1}, "I 5p": {"electrons_per_atom": 5.7, "centre_eV": -3.36, "lower_mark_eV": -3.6, "upper_mark_eV": -3.2}}, "shares_within_0.3_eV_of_the_valence_band_top_percent": {"O 2p": 90, "the rest": 10}, "shares_within_0.3_eV_of_the_conduction_band_bottom_percent": {"I 5p": 2, "O 2p": 1, "the rest": 98}, "shares_of_the_highest_filled_state_percent": {"O 2p": 93, "the rest": 7}, "shares_of_the_lowest_empty_state_percent": {"the rest": 100}}, "ground_state": {"method": "r²SCAN+rVV10", "program": "our DFT code", "energy_above_hull_meV_per_atom": 0, "magnetic_order": "none"}, "notes_on_the_results": {"notes": ["The highest energy at which Cs 5p holds most of the states is −8.80 eV, and the next band begins 5.05 eV above that. The highest energy at which Rb 4p holds most of the states is −10.90 eV, and the next band begins 1.35 eV above that.", "The rest of the states lies in shells that aren't named, such as most elements' outer s, or in no orbital, as between the atoms. At the conduction-band bottom it is so large that the named shells are a poor description. Most metals' empty p shells aren't projected on, so their neighbours' counts and shares take in part of that weight."]}, "run_times": {"this_property": ["Our DFT code, r²SCAN+rVV10 single point with density of states (7 atoms, 5×5×5 k-mesh, 11×11×11 k-mesh for the density of states): 14 s on 16 vCPUs (AMD EPYC)."]}}